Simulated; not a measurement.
{"formula": "TiFeRuRh", "space_group": "F-43m", "property": "Mössbauer parameters", "of": {"nucleus": "99Ru"}, "method": {"name": "r²SCAN", "program": "dft", "known_error": "In our tests its isomer shifts missed 11 measured ones by 0.06 mm/s on average, of a range of 1.9."}, "notes": ["The parameters are for atoms at rest. Velocities are for the γ ray of 89.4 keV.", "The hyperfine field rests on the calculated magnetic order, leaves out its orbital and dipolar parts, which can be as large, and isn't given as a value. In our tests on two oxides, with parallel spins, it was 0.9 and 2.9 times the measured one.", "The isomer shift is against Ru metal, from the density at the nucleus by a straight line that is fitted to the measured shifts of 11 sites. Four of those are complex ions, which we calculated in salts of our own choice.", "The remaining notes are on the crystal's structure and ground state.", "r²SCAN puts the magnetic metals Cr, Fe and Co too low in energy beside many of their compounds, so one that has been made can seem unstable, most of all where that element is among its competing phases.", "r²SCAN can give a metal moments that are too large, or that the real one lacks, and can choose the wrong order."], "caution": "The crystal's structure or ground state is in some doubt; see the notes after the results.", "structure": {"cell": {"a": 6.059}, "sites": [["Ti", "4a", 0, 0, 0], ["Fe", "4b", 0.5, 0.5, 0.5], ["Ru", "4c", 0.25, 0.25, 0.25], ["Rh", "4d", 0.75, 0.75, 0.75]], "relaxed_in": "r²SCAN", "starting_structure": "a calculated one from the Alexandria database"}, "values": {"sites": {"Ru": {"isomer_shift_mm_per_s": -0.17, "quadrupole_coupling_mm_per_s": 0, "contact_hyperfine_field_T": null}}}, "ground_state": {"method": "r²SCAN", "program": "dft", "energy_above_hull_meV_per_atom": 32, "magnetic_order": "ferromagnetic"}, "notes_on_the_results": {"notes": ["At Ru the calculation gives a contact hyperfine field of −31.1 T, counted as positive along the crystal's net spin moment.", "By Löwdin's projections, Ru's d orbitals hold 7.53 electrons. These counts move charge from anions to cations, so they compare only between sites with like neighbours, and to about 0.03 electron.", "The remaining notes are on the crystal's structure and ground state.", "The ground state leaves out spin–orbit coupling, which is strong on Ru, and can change or remove the moments, and with them the order and any gap."]}, "run_times": {"this_property": ["r²SCAN single point with electric field gradients (4 atoms, 26×26×26 k-mesh, spin-polarised): 41 s on 16 vCPUs (AMD EPYC).", "r²SCAN single point with electric field gradients (4 atoms, 19×19×19 k-mesh, spin-polarised): 88 s on 4 vCPUs (Intel Xeon).", "r²SCAN single point (4 atoms, 16×16×16 k-mesh, spin-polarised): 66 s on 4 vCPUs (Intel Xeon).", "Together these used 21 vCPU-minutes."]}}